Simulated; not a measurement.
{"formula": "K2Pu2SnS6", "space_group": "C2/m", "property": "Mössbauer parameters", "of": {"nucleus": "119Sn"}, "method": {"name": "r²SCAN+rVV10", "program": "dft", "known_error": "In our tests its isomer shifts missed 27 measured ones by 0.12 mm/s on average, and its splittings were typically a quarter off, and too large for tin(II)."}, "notes": ["The parameters are for atoms at rest. Velocities are for the γ ray of 23.87 keV. The splitting has the sign of eQVzz, for the excited level's tabulated quadrupole moment Q of −132 mb (Stone, IAEA, INDC(NDS)-0833, 2021).", "The hyperfine field rests on the calculated magnetic order, leaves out its orbital and dipolar parts, and isn't given as a value. At Sb in Pd₂MnSb it was 15% too large (Phys. Rev. C 13, OSTI 7362589).", "The isomer shift is against CaSnO₃ or SnO₂, from the density at the nucleus by a straight line that is fitted to the measured shifts of 27 sites. How well it ranks similar crystals hasn't been tested.", "Spin–orbit coupling is left out, which can move the gradients at and beside Pu and Sn. In our tests it moved some heavy elements' by next to nothing, and Bi's in Bi₂Se₃ by over half.", "The gradients are those of the magnetic state, whose order, uneven filling of the orbitals or slight distortion can give a site a gradient or an asymmetry that the structure's symmetry forbids.", "The remaining notes are on the crystal's structure and ground state.", "A partly filled 5f shell has several states in r²SCAN, and a calculation can end in one that is up to 0.1 eV per atom above the lowest, with another gap and another ranking of the magnetic orders.", "r²SCAN puts the filled 5f levels of plutonium too high and the empty ones too low, so the real gap may be much wider than r²SCAN's.", "With spin–orbit coupling a gap in r²SCAN+rVV10 is usually too narrow, so it needn't be nearer the real one than the gap without.", "r²SCAN+rVV10 can choose the wrong magnetic order, or give one to a crystal that really has none."], "caution": "The crystal's structure or ground state is in some doubt; see the notes after the results.", "values": {"sites": {"Sn": {"isomer_shift_mm_per_s": 1.29, "quadrupole_splitting_mm_per_s": 0.37, "Vzz_1e21_V_per_m2": -4.43, "asymmetry": 0.32, "Vzz_axis": "towards a neighbouring S", "contact_hyperfine_field_T": null}}}, "structure": {"cell": {"a": 7.013, "b": 11.909, "c": 7.728, "beta": 107.59}, "sites": [["K", "4g", 0, 0.1705, 0], ["Pu", "4h", 0, 0.3333, 0.5], ["Sn", "2c", 0, 0, 0.5], ["S", "4i", 0.2396, 0, 0.3051], ["S", "8j", 0.2246, 0.1581, 0.6982]], "relaxed_in": "r²SCAN+rVV10", "starting_structure": "a calculated one from the Alexandria database"}, "ground_state": {"method": "r²SCAN+rVV10", "program": "dft", "energy_above_hull_meV_per_atom": 58, "magnetic_order": "ferromagnetic", "kind_of_order_is_decided_in_this_method": false}, "notes_on_the_results": {"notes": ["At Sn the calculation gives a contact hyperfine field of +102.2 T, counted as positive along the crystal's net spin moment.", "By Löwdin's projections, Sn's valence shell holds 1.18 s and 1.89 p electrons, of which the p orbital along the axis of Vzz holds 0.64 electrons, and the two across it 0.62 each on average. These counts move charge from anions to cations, so they compare only between sites with like neighbours, and to about 0.03 electron. In our tests an imbalance of under 0.2 electron followed the gradient poorly. In a few test crystals an s electron was worth about +3.6 mm/s of shift, and a p electron −0.4.", "The remaining notes are on the crystal's structure and ground state.", "The ground state's moments on plutonium are the spins alone, without the orbital moments that spin–orbit coupling brings. The real moments on plutonium, and their order, may be quite different, or they may vanish.", "The magnetic order is undecided, since the lowest states are too close to rank with confidence."]}, "run_times": {"this_property": ["r²SCAN+rVV10 single point with electric field gradients (11 atoms, 160 k-points, spin-polarised): 52 s on 16 vCPUs (Intel Xeon).", "r²SCAN+rVV10 single point (11 atoms, 160 k-points, spin-polarised): 81 s on 16 vCPUs (Intel Xeon).", "Together these used 35 vCPU-minutes."]}}